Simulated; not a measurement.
{"series": "Crystals in Imma with 4 Cd and 2 X in the primitive cell: Hall coefficients", "what_changes": "the element X, and at times its site or the structure's type", "about": "These values are gathered from the members' own records, and the series may have further members that aren't given here. A pair of members is compared in the methods that have both. The methods disagree on it if two put it in opposite orders, each by more than any stated margin, and it's otherwise too close to tell if one is within that margin. Signs are counted likewise. A percentage is null where the mean size is within the margin. Agreement between methods doesn't show that they're right.", "quantities": [{"quantity": "the mean weak-field Hall coefficient at 295 K, for equal mean free paths, in 1e-10 m³/C", "methods_and_checks": ["Plane-wave PAW DFT, on perfect crystals at zero pressure, some of which may really be disordered, or stable only at another pressure or temperature. The main method is r²SCAN. Every method takes the main one's 0 K lattice. The transport is semiclassical, and the scattering isn't calculated: all states are assumed to have equal paths. The mean is a third of the Hall tensor's trace, and is negative for electrons. Our Hall coefficients missed their lab check, which was fixed beforehand for equal paths. In 15 nonmagnetic compounds at room temperature, two of them silicides and none an aluminide, the main method's differed from the measured ones by a median 59%, with one sign wrong, and 5 of 14 elements' signs were wrong too. For equal times the compounds' differed by 57%, with no sign wrong. With the phonons' own scattering they differed by 39%, with no sign wrong, in the 14 that gave a value. Most of the measurements are of films or were read off figures, and three doubtful ones were left out. Other studies of three of our worst misses, which we looked for only afterwards, differ from those used by up to tenfold and lie nearer to ours, so these figures may overstate our errors up to twofold."], "members": [{"member": "CaCd2 (Imma)", "note": "In HSE06 the program warned of a possible lower state, with a gap or unpaired spins, though true metals can get that warning too. None was searched for. For a field along at least one axis, the Hall coefficient's sign depends on the scattering. In r²SCAN its bands' parts of the mean Hall coefficient for equal paths nearly cancel, so unequal scattering could change even its sign.", "r²SCAN": 0.08, "PBEsol": -0.047, "LAK": 0.12, "HSE06": 0.17, "r²SCAN with spin–orbit coupling": 0.162}, {"member": "SrCd2 (Imma)", "note": "In HSE06 the program warned of a possible lower state, with a gap or unpaired spins, though true metals can get that warning too. None was searched for. In r²SCAN its bands' parts of the mean Hall coefficient for equal paths nearly cancel, so unequal scattering could change even its sign.", "r²SCAN": 0.294, "PBEsol": 0.666, "LAK": -0.001, "HSE06": 0.083, "r²SCAN with spin–orbit coupling": 0.288}, {"member": "BaCd2 (Imma)", "note": "In HSE06 the program warned of a possible lower state, with a gap or unpaired spins, though true metals can get that warning too. None was searched for. The mean Hall coefficient's sign depends on the scattering: r²SCAN's for equal paths is the opposite of that for equal times, and so may be wrong. In r²SCAN its bands' parts of the mean Hall coefficient for equal paths nearly cancel, so unequal scattering could change even its sign.", "r²SCAN": -3.73, "PBEsol": -2.59, "LAK": -4.61, "HSE06": -4.9, "r²SCAN with spin–orbit coupling": -5.78}], "agreement": {"margin": 0.05, "all methods": {"on_each_member's_sign": {"agree": 1, "disagree": 0, "too_close_to_tell": 2}, "on_each_pair's_order": {"agree": 2, "disagree": 1}}, "PBEsol against r²SCAN": {"on_each_member's_sign": {"agree": 2, "disagree": 0, "too_close_to_tell": 1}, "on_each_pair's_order": {"agree": 3, "disagree": 0}, "mean_difference": 0.462, "mean_absolute_difference_as_percent_of_the_mean_size": 39.9, "mean_absolute_difference_in_changes_between_members_as_percent_of_their_mean_size": 31.5}, "LAK against r²SCAN": {"on_each_member's_sign": {"agree": 2, "disagree": 0, "too_close_to_tell": 1}, "on_each_pair's_order": {"agree": 2, "disagree": 1}, "mean_difference": -0.378, "mean_absolute_difference_as_percent_of_the_mean_size": 29.6, "mean_absolute_difference_in_changes_between_members_as_percent_of_their_mean_size": 22.9}, "HSE06 against r²SCAN": {"on_each_member's_sign": {"agree": 3, "disagree": 0}, "on_each_pair's_order": {"agree": 2, "disagree": 1}, "mean_difference": -0.43, "mean_absolute_difference_as_percent_of_the_mean_size": 35.8, "mean_absolute_difference_in_changes_between_members_as_percent_of_their_mean_size": 31.3}, "r²SCAN with spin–orbit coupling against r²SCAN": {"on_each_member's_sign": {"agree": 3, "disagree": 0}, "on_each_pair's_order": {"agree": 3, "disagree": 0}, "mean_difference": -0.658, "mean_absolute_difference_as_percent_of_the_mean_size": 52.1, "mean_absolute_difference_in_changes_between_members_as_percent_of_their_mean_size": 53.0}}}, {"quantity": "the mean weak-field Hall coefficient at 295 K, for equal relaxation times, in 1e-10 m³/C", "methods_and_checks": ["Plane-wave PAW DFT, on perfect crystals at zero pressure, some of which may really be disordered, or stable only at another pressure or temperature. The main method is r²SCAN. Every method takes the main one's 0 K lattice. The transport is semiclassical, and the scattering isn't calculated: all states are assumed to have equal times. The mean is a third of the Hall tensor's trace, and is negative for electrons. Our Hall coefficients missed their lab check, which was fixed beforehand for equal paths. In 15 nonmagnetic compounds at room temperature, two of them silicides and none an aluminide, the main method's differed from the measured ones by a median 59%, with one sign wrong, and 5 of 14 elements' signs were wrong too. For equal times the compounds' differed by 57%, with no sign wrong. With the phonons' own scattering they differed by 39%, with no sign wrong, in the 14 that gave a value. Most of the measurements are of films or were read off figures, and three doubtful ones were left out. Other studies of three of our worst misses, which we looked for only afterwards, differ from those used by up to tenfold and lie nearer to ours, so these figures may overstate our errors up to twofold."], "members": [{"member": "CaCd2 (Imma)", "note": "In HSE06 the program warned of a possible lower state, with a gap or unpaired spins, though true metals can get that warning too. None was searched for. For a field along at least one axis, the Hall coefficient's sign depends on the scattering. In r²SCAN its bands' parts of the mean Hall coefficient for equal paths nearly cancel, so unequal scattering could change even its sign.", "r²SCAN": 1.2, "PBEsol": 1.08, "LAK": 1.01, "HSE06": 0.853, "r²SCAN with spin–orbit coupling": 1.37}, {"member": "SrCd2 (Imma)", "note": "In HSE06 the program warned of a possible lower state, with a gap or unpaired spins, though true metals can get that warning too. None was searched for. In r²SCAN its bands' parts of the mean Hall coefficient for equal paths nearly cancel, so unequal scattering could change even its sign.", "r²SCAN": 2.21, "PBEsol": 1.67, "LAK": 1.98, "HSE06": 1.84, "r²SCAN with spin–orbit coupling": 2.64}, {"member": "BaCd2 (Imma)", "note": "In HSE06 the program warned of a possible lower state, with a gap or unpaired spins, though true metals can get that warning too. None was searched for. The mean Hall coefficient's sign depends on the scattering: r²SCAN's for equal paths is the opposite of that for equal times, and so may be wrong. In r²SCAN its bands' parts of the mean Hall coefficient for equal paths nearly cancel, so unequal scattering could change even its sign.", "r²SCAN": 5.78, "PBEsol": 5.05, "LAK": 4.71, "HSE06": 4.08, "r²SCAN with spin–orbit coupling": 6.95}], "agreement": {"margin": 0.05, "all methods": {"on_each_member's_sign": {"agree": 3, "disagree": 0}, "on_each_pair's_order": {"agree": 3, "disagree": 0}}, "PBEsol against r²SCAN": {"on_each_member's_sign": {"agree": 3, "disagree": 0}, "on_each_pair's_order": {"agree": 3, "disagree": 0}, "mean_difference": -0.463, "mean_absolute_difference_as_percent_of_the_mean_size": 15.1, "mean_absolute_difference_in_changes_between_members_as_percent_of_their_mean_size": 13.3}, "LAK against r²SCAN": {"on_each_member's_sign": {"agree": 3, "disagree": 0}, "on_each_pair's_order": {"agree": 3, "disagree": 0}, "mean_difference": -0.497, "mean_absolute_difference_as_percent_of_the_mean_size": 16.2, "mean_absolute_difference_in_changes_between_members_as_percent_of_their_mean_size": 19.2}, "HSE06 against r²SCAN": {"on_each_member's_sign": {"agree": 3, "disagree": 0}, "on_each_pair's_order": {"agree": 3, "disagree": 0}, "mean_difference": -0.806, "mean_absolute_difference_as_percent_of_the_mean_size": 26.3, "mean_absolute_difference_in_changes_between_members_as_percent_of_their_mean_size": 29.5}, "r²SCAN with spin–orbit coupling against r²SCAN": {"on_each_member's_sign": {"agree": 3, "disagree": 0}, "on_each_pair's_order": {"agree": 3, "disagree": 0}, "mean_difference": 0.59, "mean_absolute_difference_as_percent_of_the_mean_size": 19.3, "mean_absolute_difference_in_changes_between_members_as_percent_of_their_mean_size": 21.8}}}, {"quantity": "the transverse magnetoresistance at 295 K, in 10 T and for a path of 10 nm, in %", "methods_and_checks": ["Plane-wave PAW DFT, on perfect crystals at zero pressure, some of which may really be disordered, or stable only at another pressure or temperature. The main method is r²SCAN. Every method takes the main one's 0 K lattice. The transport is semiclassical, and the scattering isn't calculated: all states are assumed to have equal paths. It's a mean over three axes at right angles, and has no lab check."], "members": [{"member": "CaCd2 (Imma)", "note": "In HSE06 the program warned of a possible lower state, with a gap or unpaired spins, though true metals can get that warning too. None was searched for.", "r²SCAN": 3.3, "PBEsol": 3.4, "LAK": 3.3, "HSE06": 3.4, "r²SCAN with spin–orbit coupling": 3.0}, {"member": "SrCd2 (Imma)", "note": "In HSE06 the program warned of a possible lower state, with a gap or unpaired spins, though true metals can get that warning too. None was searched for.", "r²SCAN": 3.3, "PBEsol": 3.3, "LAK": 3.1, "HSE06": 3.3, "r²SCAN with spin–orbit coupling": 3.0}, {"member": "BaCd2 (Imma)", "note": "In HSE06 the program warned of a possible lower state, with a gap or unpaired spins, though true metals can get that warning too. None was searched for.", "r²SCAN": 4.8, "PBEsol": 4.8, "LAK": 4.5, "HSE06": 4.7, "r²SCAN with spin–orbit coupling": 4.1}], "agreement": {"margin": 0.01, "all methods": {"on_each_member's_sign": {"agree": 3, "disagree": 0}, "on_each_pair's_order": {"agree": 2, "disagree": 0, "too_close_to_tell": 1}}, "PBEsol against r²SCAN": {"on_each_member's_sign": {"agree": 3, "disagree": 0}, "on_each_pair's_order": {"agree": 2, "disagree": 0, "too_close_to_tell": 1}, "mean_difference": 0.0333, "mean_absolute_difference_as_percent_of_the_mean_size": 0.9, "mean_absolute_difference_in_changes_between_members_as_percent_of_their_mean_size": 6.7}, "LAK against r²SCAN": {"on_each_member's_sign": {"agree": 3, "disagree": 0}, "on_each_pair's_order": {"agree": 2, "disagree": 0, "too_close_to_tell": 1}, "mean_difference": -0.167, "mean_absolute_difference_as_percent_of_the_mean_size": 4.4, "mean_absolute_difference_in_changes_between_members_as_percent_of_their_mean_size": 20.0}, "HSE06 against r²SCAN": {"on_each_member's_sign": {"agree": 3, "disagree": 0}, "on_each_pair's_order": {"agree": 2, "disagree": 0, "too_close_to_tell": 1}, "mean_difference": 0.0, "mean_absolute_difference_as_percent_of_the_mean_size": 1.8, "mean_absolute_difference_in_changes_between_members_as_percent_of_their_mean_size": 13.3}, "r²SCAN with spin–orbit coupling against r²SCAN": {"on_each_member's_sign": {"agree": 3, "disagree": 0}, "on_each_pair's_order": {"agree": 2, "disagree": 0, "too_close_to_tell": 1}, "mean_difference": -0.433, "mean_absolute_difference_as_percent_of_the_mean_size": 11.4, "mean_absolute_difference_in_changes_between_members_as_percent_of_their_mean_size": 26.7}}}]}